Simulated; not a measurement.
{"formula": "Y2Nb2GeSi", "space_group": "P4mm", "property": "electric field gradients and quadrupole couplings", "method": {"name": "r²SCAN", "program": "dft", "known_error": "In our tests on 74 crystals, none a known magnet or with a U, 83 quadrupole couplings lay typically 10% from the measured ones, but small ones can be far off, and in four salts with nearly degenerate d orbitals Fe's Mössbauer splittings were mostly 1.6 to 3 times too large."}, "notes": ["The gradients are for atoms at rest. Vzz is the tensor's principal value of largest size. A coupling is the size of eQVzz/h, for the isotope's tabulated quadrupole moment Q (Stone, IAEA, INDC(NDS)-0833, 2021). A site's number counts its element's sites in the structure's order.", "The gradients are those of the magnetic state, whose order, uneven filling of the orbitals or slight distortion can give a site a gradient or an asymmetry that the structure's symmetry forbids. Where it makes a site's atoms differ, the largest is given. An NQR line leaves out the hyperfine field of that order, which would split it.", "The remaining notes are on the crystal's structure and ground state.", "r²SCAN can give a metal moments that are too large, or that the real one lacks, and can choose the wrong order."], "caution": "Some of these results are doubtful; see the notes after them.", "values": {"sites": {"Y1": {"Vzz_1e21_V_per_m2": -3.55, "asymmetry": 0.0}, "Y2": {"Vzz_1e21_V_per_m2": -3.7, "asymmetry": 0.0}, "Nb": {"Vzz_1e21_V_per_m2": 0.87, "asymmetry": 0.5, "Vzz_axis": "along c", "isotope": "93Nb", "quadrupole_coupling_size_MHz": 6.74, "highest_NQR_line_MHz": 1.1}, "Ge": {"Vzz_1e21_V_per_m2": -0.26, "asymmetry": 0.0, "isotope": "73Ge", "quadrupole_coupling_size_MHz": 1.22, "highest_NQR_line_MHz": 0.203}, "Si": {"Vzz_1e21_V_per_m2": -0.29, "asymmetry": 0.0}}}, "structure": {"cell": {"a": 4.006, "c": 7.868}, "sites": [["Y", "1a", 0, 0, 0], ["Y", "1b", 0.5, 0.5, 0.2937], ["Nb", "2c", 0.5, 0, 0.6511], ["Ge", "1a", 0, 0, 0.407], ["Si", "1b", 0.5, 0.5, 0.8848]], "relaxed_in": "r²SCAN", "starting_structure": "a calculated one from the Open Quantum Materials Database"}, "ground_state": {"method": "r²SCAN", "program": "dft", "energy_above_hull_meV_per_atom": 13, "magnetic_order": "ferromagnetic"}, "notes_on_the_results": {"notes": ["At Nb, a coarser mesh of k-points changes the gradient by 9%.", "By Löwdin's projections, Nb's d orbitals hold 4.33 electrons, and dxy + dx²−y² − (dxz + dyz)/2 − dz² is +0.13, with z along the axis of Vzz. These counts move charge from anions to cations, so they compare only between sites with like neighbours, and to about 0.03 electron. A positive imbalance makes Vzz more positive, but uneven p orbitals, which aren't counted, often outweigh it.", "At Y1, Y2, Ge and Si, a coarser mesh of k-points may change the gradient by up to a quarter, or by 0.04 × 10²¹ V/m² where it is small."]}, "run_times": {"this_property": ["r²SCAN single point with electric field gradients, 2 runs (6 atoms, spin-polarised): 34 s (1,440 k-points) and 55 s (3,150 k-points) on 16 vCPUs (AMD EPYC).", "r²SCAN single point (6 atoms, 784 k-points, spin-polarised): 74 s on 4 vCPUs (AMD EPYC).", "Together these used 29 vCPU-minutes."]}}